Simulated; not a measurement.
{"material": "amorphous SiO₂/largely crystalline HfO₂ with an oxide layer of 75% Ra and 25% Dy", "family": "dipole layers between amorphous silica and largely crystalline hafnia", "design": {"dopant": "Ra", "codopant": "Dy", "share": 25}, "added_cations_1e14_per_cm2": {"Dy": 1.81, "Ra": 5.44}, "method": "Learned potentials made this structure. NEP89 quenched the two films, and PET-MAD relaxed them, and then, with every mass set to 25 u, melted the middle of the stack at 5000 K, held it at 3200 K for 4.5 ps, cooled it to 1400 K in 9 ps and then to 100 K, and relaxed it. r²SCAN in our DFT code at 500 eV (PAW, Γ point, dipole correction) then relaxed it for up to 12 steps, towards 0.12 eV/Å. Atoms tagged 0 stayed where the potentials put them, and those tagged 2 moved as one body. The undoped stacks' and crystalline oxides' values were calculated beforehand in our DFT code, with the same PAW files. A threshold shift is the vacuum step of a blank, which is the same stack with a layer of HfO₂, less this stack's. The learned potential is poor for open 4f shells, so it melted Y in place of Dy, and only the DFT relaxation tells the two apart. There Dy is trivalent, with its 4f electrons held in the core, so their levels are left out of the gap.", "check_against_measurements": "This method missed its check: for six elements, differences between mean shifts were 0.32 V off, where 0.25 was allowed and predicting no change gives 0.44. That supports a large change's direction, and not its size. The other quantities are unchecked. Measured with Dy alone, in other stacks: about −0.25 V from a 1 nm cap, of which an unknown share reached the interface (Van Elshocht et al., Journal of Vacuum Science and Technology B 27, 209, 2009). No measured shift was compared for Ra.", "limits": "There is no silicon channel, gate metal or fixed charge, and the layer was put at the interface by hand. The potentials have no explicit long-range electrostatics. PET-MAD's energies favour large dipoles more than r²SCAN's do, so it probably exaggerates differences between layers. The slab's free faces can set its gap. The melt's height is fixed by an assumed volume for each oxide, which the added thickness mostly repeats.", "note": "This is one small glass. Its step scatters from glass to glass by 0.6 to 1.2 V, depending on the layer, so only the mean of many is a prediction. A state's shares are as our DFT code divides it among the atoms, and another division would give other shares.", "caution": "Some of these results are doubtful; see the notes after them.", "zero_of_the_shifts": "The blank only adds HfO₂ to HfO₂, which should shift nothing, yet its vacuum step lies 0.26 ± 0.05 V from that of the stack with no layer, for an unknown cause. So the zero of these shifts is unsure by about that much, and those from the blank were mostly more negative than the measured ones.", "threshold_shift_of_all_cells_V": {"mean": -1.025, "standard_error": 0.08, "cells": 124, "mean_from_the_stack_with_no_layer": -0.768}, "r2SCAN": {"vacuum_step_hafnia_less_silica_eV": 0.599, "slab_gap_eV": 2.993, "highest_filled_state_shares": {"O": 0.91, "Si": 0.0, "Hf": 0.02, "Dy": 0.01, "Ra": 0.06}, "lowest_empty_state_shares": {"O": 0.55, "Si": 0.14, "Hf": 0.0, "Dy": 0.31, "Ra": 0.01}, "threshold_shift_V": -2.017, "largest_force_left_eV_per_angstrom": 0.485, "dopants": {"Dy": {"effective_coordination_number": 4.33, "oxygen_bond_angstrom": 2.203, "share_of_its_oxygens_on_Si": 0.6, "share_of_its_oxygens_on_Hf": 0.4}, "Ra": {"effective_coordination_number": 5.92, "oxygen_bond_angstrom": 2.777, "share_of_its_oxygens_on_Si": 0.48, "share_of_its_oxygens_on_Hf": 0.52}}, "Si_O_Si_bridges": 43, "oxygens_on_one_Si": 10, "O_O_bonds": 0}, "structure_from_the_learned_potentials": {"cell_angstrom": [10.5, 10.5, 30.0], "elements": "O O O O O O Si O O O O O Si Si O O Si O O Si O O Si Si O O O Si O Si Si O O O O O Si O O O Si O O Si Si Si O Si Si Si Si Si O O Si Si O O O O O Si O O Si O O O O O O O Hf O Hf Hf O Hf Hf Hf O Hf O O O O O O O Hf Hf O Hf Hf O O O O Hf O O O Hf O O O O Hf O O O O O Hf O O O Hf Hf Hf O Hf O O O Hf Hf O O O O O O O O O O Hf Hf O O O Hf O O O O O Dy Ra O Ra O Dy O O Ra Ra O Ra Ra", "tags": "11011101000011110100001111110101011001101010001011111001111110011000000121112121222212212121211121221121211211122111211112222122112212222121112211111111111111111", "positions_angstrom": [[9.865, 3.194, 11.361], [3.358, 10.392, 12.425], [5.738, 10.232, 6.362], [0.667, 5.95, 14.754], [2.849, 5.904, 13.062], [4.626, 1.274, 10.608], [6.43, 6.566, 7.591], [10.44, 7.386, 12.126], [1.25, 0.537, 7.476], [0.655, 1.933, 5.355], [3.642, 8.702, 6.801], [6.142, 5.999, 9.112], [6.145, 3.128, 13.121], [5.269, 6.995, 10.047], [10.094, 1.282, 9.123], [6.255, 10.149, 11.926], [0.728, 7.141, 7.992], [4.365, 3.143, 8.783], [9.621, 7.134, 5.445], [8.644, 1.46, 8.33], [10.139, 5.967, 7.749], [3.02, 0.403, 5.683], [1.884, 5.097, 14.149], [9.607, 0.597, 13.714], [5.322, 1.667, 13.151], [8.921, 0.881, 12.137], [1.729, 4.173, 10.774], [6.554, 7.58, 14.159], [0.461, 9.756, 5.25], [4.393, 5.669, 12.716], [0.999, 1.764, 8.512], [4.468, 6.034, 11.081], [2.16, 6.698, 7.339], [0.676, 7.527, 9.586], [7.298, 3.042, 11.957], [4.944, 6.432, 6.876], [1.363, 0.512, 5.859], [7.954, 2.132, 9.688], [8.784, 8.913, 10.761], [7.773, 0.113, 8.104], [3.91, 1.663, 9.222], [8.379, 9.39, 5.933], [1.574, 1.727, 11.861], [7.14, 9.61, 6.99], [4.124, 10.233, 6.74], [3.674, 7.267, 7.511], [6.847, 3.548, 14.481], [10.28, 2.947, 6.34], [10.466, 8.373, 10.914], [7.307, 8.917, 11.51], [1.68, 0.147, 12.231], [8.528, 2.206, 11.257], [9.529, 2.018, 14.42], [0.056, 8.493, 7.396], [9.87, 8.713, 5.943], [4.853, 0.544, 12.029], [0.699, 0.01, 13.525], [1.021, 9.659, 11.093], [2.973, 4.416, 15.109], [7.428, 6.554, 15.044], [1.066, 3.937, 13.259], [9.252, 5.818, 6.393], [8.962, 2.128, 6.878], [6.204, 8.136, 10.559], [0.959, 3.207, 11.814], [9.746, 4.379, 5.749], [3.961, 7.389, 9.107], [6.796, 8.162, 7.654], [7.65, 5.815, 6.798], [4.055, 0.388, 8.234], [0.745, 3.134, 7.656], [2.292, 1.893, 9.426], [5.228, 6.742, 23.22], [10.083, 1.796, 18.944], [5.334, 0.568, 18.97], [8.716, 5.627, 19.259], [5.227, 2.858, 24.693], [7.11, 8.252, 20.624], [3.478, 4.154, 24.323], [3.427, 3.904, 17.046], [1.728, 2.858, 24.696], [6.979, 9.405, 24.321], [10.478, 0.375, 22.935], [6.978, 2.904, 22.739], [5.916, 8.789, 14.953], [5.23, 8.11, 24.691], [5.228, 0.05, 24.745], [2.023, 5.633, 17.233], [3.476, 2.903, 22.738], [1.696, 5.902, 19.101], [3.478, 9.404, 24.321], [5.298, 4.344, 20.866], [6.976, 4.154, 24.323], [10.359, 2.929, 20.577], [4.316, 9.868, 20.127], [6.849, 4.458, 18.894], [3.478, 0.376, 22.931], [8.674, 1.697, 21.108], [8.726, 6.74, 23.221], [10.481, 8.154, 22.735], [4.708, 10.306, 17.29], [7.11, 1.734, 18.933], [10.478, 9.402, 24.322], [1.768, 2.195, 20.936], [3.479, 5.626, 22.934], [10.401, 6.999, 18.96], [5.326, 1.753, 21.064], [1.727, 6.74, 23.219], [8.771, 9.509, 21.008], [9.958, 9.552, 18.716], [8.759, 5.341, 17.272], [8.728, 8.109, 24.692], [8.727, 0.051, 24.75], [6.945, 3.1, 20.522], [5.188, 3.118, 16.635], [3.32, 4.574, 19.309], [10.479, 2.902, 22.741], [8.658, 0.375, 19.495], [10.419, 8.37, 20.512], [3.685, 3.011, 20.625], [6.947, 9.698, 19.213], [5.229, 1.491, 23.22], [3.479, 8.153, 22.736], [1.728, 5.3, 24.746], [5.227, 5.3, 24.748], [5.233, 5.792, 19.389], [1.728, 1.49, 23.223], [8.729, 2.859, 24.696], [3.928, 2.047, 18.926], [0.297, 4.468, 19.39], [8.724, 5.3, 24.749], [6.976, 5.626, 22.933], [1.661, 6.888, 21.059], [6.981, 8.155, 22.735], [1.727, 8.108, 24.69], [6.98, 0.378, 22.933], [1.729, 0.049, 24.748], [3.281, 8.355, 20.707], [10.477, 4.154, 24.325], [7.03, 6.936, 19.099], [5.246, 7.204, 21.02], [8.731, 6.965, 21.022], [8.73, 1.491, 23.224], [10.476, 5.626, 22.935], [8.662, 4.199, 20.714], [4.968, 5.746, 17.339], [1.6, 9.448, 20.562], [4.975, 4.177, 12.673], [3.187, 4.704, 9.506], [6.547, 0.779, 15.579], [8.823, 9.971, 14.55], [3.853, 7.865, 16.345], [5.295, 6.698, 13.526], [6.687, 4.7, 16.5], [3.438, 7.239, 19.045], [2.026, 2.566, 17.029], [9.103, 5.521, 12.96], [9.658, 7.897, 16.216], [7.46, 7.974, 12.83], [10.318, 3.392, 16.387], [1.885, 0.457, 18.38]]}, "structure_after_r2SCAN": {"cell_angstrom": [10.5, 10.5, 30.0], "elements": "O O O O O O Si O O O O O Si Si O O Si O O Si O O Si Si O O O Si O Si Si O O O O O Si O O O Si O O Si Si Si O Si Si Si Si Si O O Si Si O O O O O Si O O Si O O O O O O O Hf O Hf Hf O Hf Hf Hf O Hf O O O O O O O Hf Hf O Hf Hf O O O O Hf O O O Hf O O O O Hf O O O O O Hf O O O Hf Hf Hf O Hf O O O Hf Hf O O O O O O O O O O Hf Hf O O O Hf O O O O O Dy Ra O Ra O Dy O O Ra Ra O Ra Ra", "tags": "11011101000011110100001111110101011001101010001011111001111110011000000121112121222212212121211121221121211211122111211112222122112212222121112211111111111111111", "positions_angstrom": [[9.716, 3.203, 11.383], [3.222, 10.366, 12.548], [5.738, 10.232, 6.362], [0.678, 6.012, 14.537], [2.711, 5.837, 12.579], [4.534, 1.057, 10.661], [6.43, 6.566, 7.591], [10.39, 7.218, 12.043], [1.25, 0.537, 7.476], [0.655, 1.933, 5.355], [3.642, 8.702, 6.801], [6.142, 5.999, 9.112], [5.958, 3.128, 12.967], [5.33, 7.127, 10.012], [10.087, 1.281, 9.117], [6.144, 10.059, 12.069], [0.728, 7.141, 7.992], [4.393, 3.092, 9.058], [9.621, 7.134, 5.445], [8.644, 1.46, 8.33], [10.139, 5.967, 7.749], [3.02, 0.403, 5.683], [1.828, 5.159, 13.864], [9.386, 0.435, 13.671], [5.177, 1.679, 13.144], [8.821, 0.892, 12.092], [1.583, 4.037, 10.67], [6.42, 7.553, 14.126], [0.461, 9.756, 5.25], [4.318, 5.674, 12.786], [0.999, 1.764, 8.512], [4.736, 6.32, 11.268], [2.16, 6.698, 7.339], [0.636, 7.559, 9.571], [7.115, 2.98, 11.83], [4.944, 6.432, 6.876], [1.363, 0.512, 5.859], [7.921, 2.15, 9.635], [8.75, 8.903, 10.867], [7.773, 0.113, 8.104], [3.876, 1.587, 9.299], [8.379, 9.39, 5.933], [1.41, 1.662, 11.844], [7.14, 9.61, 6.99], [4.124, 10.233, 6.74], [3.674, 7.267, 7.511], [6.635, 3.779, 14.23], [10.28, 2.947, 6.34], [10.409, 8.302, 10.933], [7.228, 8.889, 11.52], [1.551, 0.108, 12.29], [8.417, 2.198, 11.221], [9.161, 1.712, 14.616], [0.056, 8.493, 7.396], [9.87, 8.713, 5.943], [4.745, 0.443, 12.128], [0.55, 0.014, 13.574], [0.951, 9.582, 11.173], [3.145, 4.708, 14.704], [7.392, 6.625, 15.0], [0.989, 3.868, 13.214], [9.252, 5.818, 6.393], [8.962, 2.128, 6.878], [6.251, 8.364, 10.29], [0.821, 3.151, 11.76], [9.746, 4.379, 5.749], [3.961, 7.389, 9.107], [6.796, 8.162, 7.654], [7.65, 5.815, 6.798], [4.055, 0.388, 8.234], [0.745, 3.134, 7.656], [2.264, 1.755, 9.459], [5.185, 6.666, 22.975], [10.002, 1.765, 18.634], [5.316, 0.322, 18.973], [8.661, 5.588, 19.113], [5.184, 2.782, 24.448], [6.948, 8.262, 20.349], [3.434, 4.078, 24.078], [3.447, 4.022, 16.673], [1.685, 2.782, 24.45], [6.936, 9.329, 24.076], [10.435, 0.299, 22.69], [6.934, 2.828, 22.494], [5.743, 8.809, 14.776], [5.187, 8.034, 24.446], [5.184, -0.026, 24.5], [1.946, 5.662, 16.994], [3.433, 2.827, 22.493], [1.685, 5.809, 18.893], [3.435, 9.328, 24.076], [5.206, 4.158, 20.59], [6.932, 4.078, 24.078], [10.312, 2.827, 20.318], [5.019, 9.398, 20.357], [6.826, 4.377, 18.688], [3.435, 0.3, 22.686], [8.636, 1.603, 20.851], [8.683, 6.664, 22.976], [10.438, 8.079, 22.489], [4.507, 10.031, 17.383], [6.971, 1.604, 18.734], [10.435, 9.326, 24.077], [1.677, 2.09, 20.758], [3.436, 5.551, 22.689], [10.399, 6.921, 18.777], [5.281, 1.625, 20.85], [1.684, 6.664, 22.974], [8.709, 9.441, 20.731], [10.003, 9.49, 18.501], [8.733, 5.342, 17.111], [8.685, 8.033, 24.447], [8.684, -0.025, 24.505], [6.896, 2.999, 20.291], [5.174, 3.119, 16.447], [3.269, 4.376, 18.968], [10.436, 2.826, 22.496], [8.642, 0.289, 19.224], [10.421, 8.338, 20.252], [3.583, 2.835, 20.358], [7.072, 9.57, 18.728], [5.186, 1.415, 22.975], [3.436, 8.077, 22.491], [1.684, 5.224, 24.501], [5.184, 5.224, 24.502], [5.187, 5.659, 19.19], [1.685, 1.414, 22.977], [8.686, 2.784, 24.45], [3.733, 1.607, 18.872], [0.295, 4.386, 19.191], [8.681, 5.224, 24.504], [6.933, 5.55, 22.688], [1.686, 6.833, 20.826], [6.938, 8.079, 22.49], [1.684, 8.033, 24.445], [6.937, 0.302, 22.688], [1.686, -0.026, 24.503], [3.345, 8.251, 20.47], [10.434, 4.078, 24.08], [6.94, 6.85, 18.92], [5.2, 6.907, 20.852], [8.693, 6.923, 20.783], [8.687, 1.416, 22.979], [10.432, 5.55, 22.69], [8.62, 4.102, 20.489], [4.939, 5.718, 17.106], [1.735, 9.352, 20.115], [4.764, 4.143, 12.33], [3.492, 4.593, 10.193], [6.48, 0.717, 15.595], [8.604, 9.654, 14.209], [3.676, 7.782, 16.168], [5.111, 6.514, 13.838], [6.678, 4.752, 16.33], [3.465, 7.091, 18.857], [2.15, 2.627, 16.577], [8.922, 5.469, 12.952], [9.619, 7.745, 16.164], [7.125, 7.706, 12.634], [10.322, 3.419, 16.265], [1.791, 0.384, 17.764]]}, "notes_on_the_results": {"known_limit": "Where our DFT code holds a lanthanide's 4f shell in the core, it uses pslibrary's PAW files with an added f projector. That projector was set by agreement with VASP, so a repeat in VASP isn't wholly independent. "}, "run_times": ["melt and quench of 2 cells with the learned potential PET-MAD, 64 runs (161 atoms): 2,037 to 5,938 s each on 4 vCPUs (AMD EPYC, Intel Xeon).", "r²SCAN relaxation in our DFT code, 127 runs (161 atoms): 320 to 2,757 s each on 16 vCPUs (AMD EPYC, Intel Xeon).", "HSE06 single point in our DFT code, 4 runs (161 atoms): 553 to 1,303 s each on 16 vCPUs (AMD EPYC, Intel Xeon)."]}